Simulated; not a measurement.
{"formula": "Fe5Se4", "space_group": "I4/m", "property": "magnetic moments under pressure", "method": {"name": "r²SCAN, from cells of slightly less and more volume with the shape and atoms relaxed, at 0 K", "program": "dft", "known_error": "In our tests of r²SCAN on three strongly magnetic metals, the net moment's fall with pressure was within 12% of the measured one in two of them, but three times too small in YFe₂, and in 29 crystals whose d ln m/d ln V was 1 or more, another meta-GGA found no magnetic order in half, and typically differed by a factor of two in the rest."}, "notes": ["The remaining notes are on the crystal's structure and ground state.", "r²SCAN can give a metal moments that are too large, or that the real one lacks, and can choose the wrong order.", "r²SCAN puts the magnetic metals Cr, Fe and Co too low in energy beside many of their compounds, so this crystal's energy above the hull may be too high."], "caution": "Some of these results are doubtful; see the notes after them.", "values": {"log_moment_slope_with_log_volume": 0.41, "hydrostatic_bulk_modulus_GPa": 59.2}, "structure": {"cell": {"a": 8.866, "c": 3.903}, "sites": [["Fe", "2a", 0, 0, 0], ["Fe", "8h", 0.3335, 0.3971, 0], ["Se", "8h", 0.0678, 0.2725, 0]], "relaxed_in": "r²SCAN", "starting_structure": "a calculated one from the Alexandria database"}, "ground_state": {"method": "r²SCAN", "program": "dft", "energy_above_hull_meV_per_atom": 100, "magnetic_order": "antiferromagnetic"}, "notes_on_the_results": {"notes": ["With 2% less and more volume (steps of 0.02 in ln V), and the shape and atoms relaxed, in the same magnetic order, the pressure changes by +1.22 and −1.15 GPa, which is a bulk modulus of 59.2 GPa. Each 1% of volume changes a by 0.38% and c by 0.25%.", "The integral of the spin density's size, which is 1.77 μB per atom, changes by −0.90% when squeezed and by +0.74% when stretched, so d ln m/d ln V is 0.41.", "Its elastic constants didn't settle whether the structure is mechanically stable, and these results are for it with its symmetry kept."]}, "run_times": {"this_property": ["r²SCAN relaxation in a fixed cell, 7 runs (18 atoms, 288 k-points, spin-polarised): from 28 s to 71 s (both of those: 3 steps) on 16 vCPUs (Intel Xeon), summing to 5.5 min."]}}